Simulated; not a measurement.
{"formula": "MgAg5Al2", "space_group": "I4/mmm", "property": "plasma frequency and Fermi velocity", "method": {"name": "r²SCAN", "program": "The DFT code and BoltzTraP2 26.3.1", "known_error": "In our tests on 28 metals, its plasma frequencies missed the measured ones by 13% in the median and were mostly too high, most of all in the magnets Fe and FeSn, at 1.7 and 2.6 times the measured."}, "notes": ["BoltzTraP2 interpolated the bands from 6870 irreducible k-points. The sums over the Fermi surface are at 300 K, without spin–orbit coupling. The plasma frequency is Drude's, unscreened. All electrons are taken to have one mean free path λ, which isn't calculated. Correlations that make electrons heavier are left out."], "values": {"plasma_frequency_eV": 7.55, "rms_fermi_velocity_1e5_m_per_s": 12.7, "resistivity_times_mean_free_path_1e-16_ohm_m2": 11.3, "lowest_plasma_frequency_eV": 7.38, "highest_plasma_frequency_eV": 7.86, "resistivity_times_mean_free_path_along_best_axis_1e-16_ohm_m2": 10.5, "resistivity_times_mean_free_path_along_worst_axis_1e-16_ohm_m2": 11.7}, "structure": {"cell": {"a": 6.517, "c": 6.311}, "sites": [["Mg", "2a", 0, 0, 0], ["Ag", "2b", 0, 0, 0.5], ["Ag", "8f", 0.25, 0.25, 0.25], ["Al", "4c", 0, 0.5, 0]], "relaxed_in": "r²SCAN", "starting_structure": "a calculated one from the Alexandria database"}, "ground_state": {"method": "r²SCAN", "program": "dft", "energy_above_hull_meV_per_atom": 34, "magnetic_order": "none"}, "notes_on_the_results": {"notes": ["The plasma frequency is 7.38 eV in the ab plane and 7.86 along c, with a root mean square of 7.55. On their own k-mesh, these sums have 0.23 states per eV and atom at the Fermi level.", "The resistivity times λ is 11.7 × 10⁻¹⁶ Ω m² in the ab plane and 10.5 along c, with a harmonic mean of 11.3."]}, "run_times": {"this_property": ["r²SCAN single point with band energies, 2 runs (8 atoms, 7×7×7 k-mesh): 13 s (bands at 60 k-points) and 17 s (bands at 150 k-points) on 4 vCPUs (AMD EPYC).", "r²SCAN single point with band energies, 15 runs (8 atoms, 7×7×7 k-mesh): from 8 s (bands at 351 k-points) to 17 s (bands at 1,145 k-points) on 16 vCPUs (AMD EPYC), summing to 3.5 min.", "BoltzTraP2, band interpolation and Boltzmann transport, 5 runs (8 atoms, 4 bands): from 13 s (351 irreducible k-points) to 57 s (2,376 irreducible k-points) on 4 vCPUs (AMD EPYC), summing to 1.9 min.", "BoltzTraP2, band interpolation and Boltzmann transport (8 atoms, 4 bands, 6,870 irreducible k-points): 4.3 min on 32 vCPUs (AMD EPYC).", "Together these used 3.4 vCPU-hours."]}}